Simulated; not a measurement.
{"formula": "MnPd4Sb", "space_group": "C2/m", "property": "relaxed structure and formation energy", "method": {"name": "r²SCAN", "program": "dft", "known_error": "On magnetic metals in our tests, it missed measured formation enthalpies by 0.08 eV per atom and volumes by 2% on average. Its competing phases and elements may have used any of our builds. Put on one zero, their energies agreed within 0.13 meV per atom in nine of ten, but about one magnetic run in fifty ended in another state."}, "notes": ["A learned potential took the relaxation's first steps, and DFT finished it. No distortion of lower symmetry was looked for, except any that an order of spins or orbitals brings, so the crystal may be unstable against one.", "The values with spin–orbit coupling rest on a further run, with no atom moved and the spins started along c. All the others leave it out.", "The hull is built from a list of measured and predicted phases of these elements, in the same method. Most of those were relaxed by a learned potential and then loosely by DFT, which in a few left the potential's cell as it was.", "In our tests the cohesive energies of 22 transition metals missed by 0.4 eV per atom on average, and a compound carries its elements' errors in proportion.", "The states at the Fermi level are averaged over about 0.1 eV.", "A label such as Pd1 counts that element's sites, in the structure's order.", "The formation energy is relative to antiferromagnetic δ-Mn (lower in r²SCAN than its usual form), fcc Pd (ferromagnetic in r²SCAN, unlike the real metal; the moments lower that metal by about 10 meV per Pd atom) and rhombohedral Sb.", "Our list of phases has no other structure of this formula, so none was compared.", "r²SCAN can give a metal moments that are too large, or that the real one lacks, and can choose the wrong order."], "caution": "Some of these results are doubtful; see the notes after them.", "structure": {"cell": {"a": 9.06, "b": 3.826, "c": 5.795, "beta": 109.06}, "sites": [["Mn", "2a", 0, 0, 0], ["Pd", "4i", 0.3341, 0, 0.1633], ["Pd", "4i", 0.3394, 0, 0.6745], ["Sb", "2c", 0, 0, 0.5]], "relaxed_in": "r²SCAN", "before_relaxation": {"source": "a calculated one from the Alexandria database", "space_group": "C2/m", "cell": {"a": 9.053, "b": 3.874, "c": 5.8, "beta": 108.5}, "sites": [["Mn", "2a", 0, 0, 0], ["Pd", "4i", 0.3338, 0, 0.1613], ["Pd", "4i", 0.3397, 0, 0.6741], ["Sb", "2c", 0, 0, 0.5]]}}, "values": {"formation_energy_eV_per_atom": -0.409, "energy_above_hull_meV_per_atom": 66, "cohesive_energy_eV_per_atom": 4.11, "band_gap_eV": 0.0, "states_at_fermi_level_per_eV_per_atom": 0.44, "unenhanced_sommerfeld_coefficient_mJ_per_K2_per_mol_of_atoms": 1.03, "density_g_per_cm3": 10.54, "volume_Å3_per_atom": 15.82, "magnetic_order": "ferromagnetic", "kind_of_order_is_decided_in_this_method": false, "net_moment_μB_per_formula_unit": 4.39, "formation_energy_with_spin_orbit_eV_per_atom": -0.403, "band_gap_with_spin_orbit_eV": 0.0, "states_at_fermi_level_with_spin_orbit_per_eV_per_atom": 0.44, "dimensions_of_bonding": 3, "is_polar": false, "nearest_neighbours_Å": {"Mn–Pd": 2.75, "Pd–Pd": 2.77, "Pd–Sb": 2.79}, "neighbours": {"Mn": "10 Pd (4 at 2.75, 4 at 2.78 and 2 at 2.86 Å) and 2 Sb at 2.90 Å [cuboctahedron]", "Pd1": "7 Pd at 2.77 to 2.95 Å, 3 Mn (2 at 2.78 and 1 at 2.86 Å) and 2 Sb at 2.79 Å [cuboctahedron]", "Pd2": "2 Mn at 2.75 Å, 3 Sb (2 at 2.79 and 1 at 2.91 Å) and 7 Pd at 2.80 to 2.95 Å [cuboctahedron]", "Sb": "10 Pd (8 at 2.79 and 2 at 2.91 Å) and 2 Mn at 2.90 Å [cuboctahedron]"}, "shortest_distances_of_other_pairs_Å": {"Mn–Mn": 3.83, "Sb–Sb": 3.83}, "lowest_mixture_of_other_formulas": [{"formula": "Pd8Sb3", "space_group": "R-3c", "share_of_atoms": 0.611, "formation_energy_eV_per_atom": -0.45, "structure_is_from": "the Materials Project"}, {"formula": "Mn7Pd9", "space_group": "I4/mmm", "share_of_atoms": 0.356, "formation_energy_eV_per_atom": -0.521, "structure_is_from": "the Materials Project"}, {"formula": "MnPd2", "space_group": "Pnma", "share_of_atoms": 0.033, "formation_energy_eV_per_atom": -0.454, "structure_is_from": "the Materials Project"}], "energy_above_that_mixture_meV_per_atom": 66}, "notes_on_the_results": {"notes": ["The magnetic order is undecided, since the lowest states are too close to rank with confidence."]}, "run_times": {"relaxation_and_ground_state": ["The learned potential PET-OMat, first guess at the structure, which DFT may not use (6 atoms): 11 s on 4 vCPUs (AMD EPYC).", "r²SCAN single point, 8 runs (6 atoms, spin-polarised): from 12 s (100 k-points) to 39 s (480 k-points, light settings) on 4 vCPUs (Intel Xeon), summing to 3.9 min.", "r²SCAN single point, 11 runs (spin-polarised): from 6 s (12 atoms, 189 k-points, light settings) to 2.0 min (24 atoms, 320 k-points) on 16 vCPUs, summing to 6.4 min.", "r²SCAN relaxation, 3 runs (spin-polarised, 5 steps): from 12 s (12 atoms, 216 k-points) to 3.0 min (24 atoms, 320 k-points) on 16 vCPUs, summing to 3.5 min.", "r²SCAN single point with band energies (6 atoms, 1,280 k-points, bands at 596 k-points, spin-polarised): 30 s on 16 vCPUs (Intel Xeon).", "r²SCAN single point with density of states (6 atoms, 240 k-points, 1,920-point k-mesh for the density of states, spin-polarised): 10 s on 16 vCPUs (AMD EPYC).", "r²SCAN+SOC single point with density of states (6 atoms, 240 k-points, 1,920-point k-mesh for the density of states): 35 s on 16 vCPUs (AMD EPYC).", "Together these used 3.3 vCPU-hours."]}}